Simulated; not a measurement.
{"formula": "Nb3Cu4Si4", "space_group": "Immm", "property": "optical response and colour of a metal", "method": {"name": "r²SCAN", "program": "dft", "known_error": "In our tests on 21 metals, its reflectance near 633 nm missed the measured one by 4 percentage points in the median, but by 19 to 28 in copper, TiN and AuAl₂, and in an earlier test by 38 in VN."}, "notes": ["The spectrum is that of independent particles, without local fields or spin–orbit coupling. The free electrons' damping isn't calculated, but taken as 0.1 eV. The transitions between bands are smeared by 0.1 eV, and their lifetimes, which would smooth peaks and dips, are left out.", "A reflectance is a flat surface's at normal incidence, and the colour is that of its mirror reflection in daylight. They and ε are means over polarisations. The film is free-standing and has that mean ε, and the sunlight is AM1.5G. The sphere is far smaller than the wavelength, and a value for a range is a mean over photon energy.", "r²SCAN puts the filled d bands of Cu too high, so any transitions from them begin too low, in a true metal by some tenths of an eV.", "The lowest plasmon is taken as the first energy at which ε₁ rises through zero with an ε₂ under 2, or under 5 if that zero is sharp. The strongest peak of energy loss can lie far higher. Over 8 eV ε₁ often grazes zero, so the plasmon can be many eV wide, and another zero could have counted. Its energy hasn't been tested against measurement."], "values": {"unscreened_plasma_energy_of_free_electrons_eV": 2.78, "least_unscreened_plasma_energy_over_polarisations_eV": 2.18, "polarisation_of_plasmon_and_onset": "along a", "lowest_plasmon_eV": 18.98, "interband_onset_eV": null, "reflectance_percent": {"450 nm": 49, "550 nm": 50, "633 nm": 50, "650 nm": 49}, "permittivity_at_633_nm": {"ε1": 11, "ε2": 21}, "interband_ε2": {"0.5 eV": 43, "0.75 eV": 31, "1 eV": 26, "1.25 eV": 24, "1.5 eV": 22, "2 eV": 21, "3 eV": 21, "5 eV": 11}, "colour_CIELAB": {"L*": 76, "a*": 0, "b*": 0, "C*": 1}, "sunlight_absorbed_by_an_opaque_piece_percent": 48, "daylight_through_a_10_nm_film_percent": 21, "width_of_hyperbolic_range_eV": 0.0, "absorption_of_a_small_sphere_in_water_um2_per_um3": {"400 to 700 nm": 9.8, "700 to 1350 nm": 4.5}, "mean_interband_ε2_from_800_to_2500_nm": 28}, "structure": {"cell": {"a": 3.713, "b": 6.421, "c": 12.651}, "sites": [["Nb", "2a", 0, 0, 0], ["Nb", "4j", 0.5, 0, 0.3828], ["Cu", "8l", 0, 0.308, 0.3286], ["Si", "4h", 0, 0.1928, 0.5], ["Si", "4i", 0, 0, 0.2206]], "relaxed_in": "r²SCAN", "starting_structure": "a calculated one from the Alexandria database"}, "ground_state": {"method": "r²SCAN", "program": "dft", "energy_above_hull_meV_per_atom": 97, "magnetic_order": "none"}, "notes_on_the_results": {"notes": ["The free electrons' plasma energy is 2.78 eV (3.5 along a, 2.2 along b and 2.5 along c). The plasmon is given for light polarised along a, where the crystal conducts best. That polarisation's ε₁ first rises through zero at 0.68 eV, but with an ε₂ of 28 that is too damped to count as a plasmon. The lowest zero that is sharp, or has little loss, is the plasmon at 18.98 eV.", "For light polarised along a, the ε₂ of the transitions between bands is already over 1 at 0.3 eV, the lowest energy that is looked at, so no onset is given. A clear window, in which it stays under 1 just above the plasmon, is looked for only where the plasmon lies under 5 eV.", "At 633 nm, depending on the polarisation, it reflects 45% along a, 53% along b and 52% along c, a contrast of 8 points.", "The absorption of a small sphere of it in water has no strong, clear peak between 0.5 and 5 eV, but rises to 41 μm² per μm³ by 5 eV. The sphere's plasmon needs ε₁ near −3.5 and a small ε₂.", "From 4.22 eV to 5.99 eV, ε₁ is negative for one polarisation and positive for another, and that is the widest of several such stretches. But to count as hyperbolic it has to be larger in size than ε₂ in both, and no such range is 0.05 eV wide. Within that stretch it comes nearest at 5.24 eV, where ε is −2.3 + 11i along a, 2.6 + 10i along b and −0.56 + 12i along c."]}, "run_times": {"this_property": ["r²SCAN single point with independent-particle optics (11 atoms, 432 k-points, 130 bands, k·p interpolation between the k-points): 74 s on 4 vCPUs (Intel Xeon)."]}}